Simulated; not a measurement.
{"formula": "KCrF4", "space_group": "Cmcm", "property": "altermagnetism and spin splitting", "method": {"name": "r²SCAN+U (U = 1 eV on Cr)", "program": "dft", "known_error": "Its classing of a given order agreed with a second analysis for all 137 antiferromagnets in our tests, so it is as sure as the calculated order and structure."}, "notes": ["The remaining notes are on the crystal's structure and ground state.", "In our tests on five chlorides and bromides, the gap in r²SCAN with a U was up to 1.5 eV too narrow. We have tested no fluoride, whose gap may be several eV too narrow.", "r²SCAN+U can choose the wrong magnetic order, or give one to a crystal that really has none."], "structure": {"cell": {"a": 3.867, "b": 12.294, "c": 7.519}, "sites": [["K", "4c", 0, 0.2697, 0.25], ["Cr", "4a", 0, 0, 0], ["F", "4b", 0, 0.5, 0], ["F", "4c", 0, 0.0374, 0.25], ["F", "8f", 0, 0.1496, 0.5494]], "relaxed_in": "r²SCAN+U (U = 1 eV on Cr)", "starting_structure": "a calculated one from the Open Quantum Materials Database"}, "values": {"is_altermagnet": false, "largest_spin_moment_within_a_sphere_μB": 2.37, "best_other_order_less_best_altermagnet_meV_per_magnetic_atom": -15}, "ground_state": {"method": "r²SCAN+U", "program": "dft", "energy_above_hull_meV_per_atom": 0, "magnetic_order": "antiferromagnetic"}, "notes_on_the_results": {"notes": ["In the calculated order, spins are opposed in all of the Cr–Cr pairs at 3.76 Å and in all at 3.87 Å. The real crystal's pattern can be another.", "It isn't an altermagnet, since a translation takes one spin's atoms to the other's, which makes the two spins' bands the same at every k-point. Of the orders that were searched, the best altermagnet lies 15 meV per Cr higher. That compares the best order of each sort on the structure and k-points of the search's rougher runs, and so leaves out what each gains by relaxing."]}}